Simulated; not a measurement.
{"formula": "Cu3PS4", "space_group": "Pmn2_1", "property": "point defect", "of": {"defect": "interstitial H"}, "method": {"name": "HSE06 supercell at one k-point, with the atoms held where r²SCAN left them after a search in PBEsol, and corrected for its size", "program": "VASP 6.6.1, with our DFT code for the band gap and the permittivities, and pydefect 0.10.1 for the correction", "known_error": "Hydrogen's levels were 0.09 eV from measured ones on average in eight semiconductors."}, "notes": ["Charges from +1 to −1 were calculated, in a supercell of 64 atoms whose images lie 11.3 Å apart. There, at one mean-value k-point, away from Γ, VASP relaxed 13 defect structures with PBEsol, and then, with r²SCAN, the best at each charge that the defect held. A relaxation stops, often at its first step in the second functional, once it is predicted to gain under 4 meV more in the first or 8 meV in the second, and that gain is counted. One that runs out of steps may have up to 50 meV left. The size correction (after Kumagai and Oba) uses a static permittivity of 9.6 to 10.2 by axis.", "Only its likeliest places were calculated, so a lower one may have been missed. Only the nearest neighbours are listed, so longer bonds may be left out.", "The remaining notes are on the crystal's structure and ground state.", "r²SCAN puts Cu's and Ag's filled d levels too high, so such a compound's gap is typically 0.6 to 1.1 eV too narrow, and can close."], "values": {"host_band_gap_eV": 2.24, "stable_charges": [1, -1], "further_charges_may_be_stable": true, "transition_levels": [{"charges": "+1/-1", "above_valence_band_eV": 0.63, "below_conduction_band_eV": 1.61}]}, "structure": {"cell": {"a": 7.22, "b": 6.291, "c": 6.038}, "sites": [["Cu", "2a", 0, 0.1514, 0], ["Cu", "4b", 0.2471, 0.3248, 0.4924], ["P", "2a", 0, 0.8256, 0.5027], ["S", "2a", 0, 0.1355, 0.6231], ["S", "2a", 0, 0.8213, 0.158], ["S", "4b", 0.2372, 0.668, 0.6183]], "relaxed_in": "r²SCAN", "starting_structure": "a measured one from the Crystallography Open Database"}, "ground_state": {"method": "r²SCAN", "program": "our DFT code", "energy_above_hull_meV_per_atom": 0, "magnetic_order": "none"}, "notes_on_the_results": {"notes": ["VASP then ran HSE06 on three of the defect's structures and on the perfect cell, with the atoms held. Those are the states that were stable in r²SCAN or might become so, and the hybrid hasn't tested any other charge. The valence-band top is the perfect cell's highest level, moved by r²SCAN's step from its k-point to the true top, and the gap of 2.2 eV is HSE06's by our DFT code.", "As the Fermi level rises through the gap, the defect's charge goes from +1 to −1. (+1/−1) lies 0.63 eV above the valence-band top and 1.61 eV below the conduction-band bottom. It takes more than one electron at once, but there the charge 0 lies 0.09 eV higher, so near that a negative U isn't shown.", "Counting from the valence-band top, the study from r²SCAN's energies, in the same gap, has (+1/−1) at 0.85 eV.", "At a charge of +1, it has 2 Cu at 1.61 Å. At a charge of −1, it has 1 P at 1.42 Å."]}, "run_times": {"this_property": ["Our DFT code, r²SCAN single point (16 atoms, 36 k-points): 8 s on 4 vCPUs (AMD EPYC).", "Our DFT code, HSE06 single point with band energies (16 atoms, 54 k-points, bands at 3 k-points): 85 s on 16 vCPUs (AMD EPYC).", "Our DFT code, r²SCAN single point with band energies (16 atoms, 64 k-points, bands at 4 k-points): 13 s on 4 vCPUs (AMD EPYC).", "Our DFT code, r²SCAN DFPT Γ-point phonons, permittivity and Born charges with their ground state (16 atoms, 96 k-points, further k-points of its own for the field's response): 80 s on 16 vCPUs (AMD EPYC).", "pydefect, finite-size charge corrections, 15 runs: 2 to 3 s each on 4 vCPUs, summing to 32 s.", "Its runs, timed or not, include those on the perfect crystal, and the semilocal search for the defect's structures."]}}